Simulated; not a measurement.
{"molecule": "FeI2(CO)2", "what": "The cross section and rate for the ionisation of dicarbonyldiiodoiron by electrons, with its polarisability, in the gas", "formula": "C2FeI2O2", "ligands": {"CO": "carbonyl"}, "about": "Each species is calculated as one molecule in vacuum, in its lowest form found. Molecules are chosen to fill series, and some have never been made.", "series": ["The ions of Fe(CO)2X2, in the gas", "The ions of FeIₙ(CO)2, in the gas", "The ions of FeI2(CO)ₙ, in the gas"], "method": {"structure": "The lowest form found of the neutral, a quintet, from starts that the learned potential OrbMol-v2 proposed. It was relaxed in ωB97X-D3(BJ), in PySCF.", "cross_section": "The binary-encounter-Bethe (BEB) model of Kim and Rudd (Phys. Rev. A 50, 3954), a formula with no fitted constant, on the binding and kinetic energies of Hartree–Fock orbitals from PySCF 2.15.1. Those are in def2-TZVP. The level with the largest share (92%) of the orbital that ωB97X-D3(BJ)'s ion lacks is moved to ωB97M-V's vertical ionisation energy, as is any that lies above that, and the others keep Hartree–Fock's energies, which are often too deep. The rates depend strongly on those levels, so they're rougher than the peak. It's the total over all the ions that a collision gives, but leaves out excitation followed by autoionisation. Orbitals of like energies are listed together. Atoms beyond Ne have that basis uncontracted, and SBKJC core potentials, after Huo and Kim (Chem. Phys. Lett. 319, 576). Ionisation from those cores is left out.", "on_G₀W₀'s_levels": "The same sum, on ωB97X-D3(BJ)'s orbitals in that basis, with their binding energies from PySCF's G₀W₀ (density-fitted, by analytic continuation), and with no level moved. Each estimates a band of the photoelectron spectrum, without spin–orbit coupling, though beyond about 20 eV a real band often breaks up into satellites. Levels that DFT puts deeper than 40 eV only keep DFT's energies, and are marked so. A level's make-up is Löwdin's, in the free atoms' orbitals. Each spin has levels of its own, which only roughly stand for the ion's multiplets.", "dipole_and_polarisability": "ωB97M-V without its VV10 term, in PySCF, with all electrons in x2c-TZVPPall and diffuse functions. The polarisability is the electronic part alone, from the dipole in small static fields."}, "checks_against_measurements": ["On 1 measured peak cross section of a transition metal's compound, BEB on Hartree–Fock's levels is off by 0.30 Å² (2.0%), but that is too few to judge. BEB on G₀W₀'s levels is off by 9.7%.", "The rates, and the cross sections away from the peak, aren't checked.", "On 23 measured first photoelectron bands of transition metals' compounds (mostly closed shells), G₀W₀ is off by a mean of 0.25 eV (2.6%) and at most 0.7 eV, which passes the limit of 5% that was set beforehand. Their deeper levels aren't checked.", "On 16 measured polarisabilities (of hydrides, halides, three metallocenes and OsO4), ωB97M-V is off by a mean of 0.31 Å³ (3.6%), which passes the limit of 6% that was set beforehand, as do its trends. It had no case like this one, so this counts as unchecked."], "doubts": ["Some of these results are doubtful; see the notes after them."], "vertical_ionisation_energy_eV": {"ωB97M-V": 8.91, "PBE0-D3(BJ)": 8.58, "r²SCAN-D4": 8.36, "B2GP-PLYP-D3(BJ)": 8.51, "CCSD(T)": 8.45}, "Hartree–Fock_orbitals_[binding_eV,kinetic_eV,electrons]": [[9.7, 16.8, 2], [9.8, 19.6, 1], [9.9, 13.6, 4], [10.0, 16.0, 1], [10.9, 16.1, 2], [11.2, 21.7, 1], [11.6, 21.2, 1], [13.5, 163.7, 1, "moved to the ionisation energy"], [16.6, 107.1, 1], [17.8, 165.9, 1], [18.3, 46.3, 1], [18.8, 97.5, 1], [19.2, 54.2, 4], [19.2, 66.9, 3], [19.3, 48.3, 2], [20.2, 180.1, 2], [21.0, 136.7, 2], [23.5, 10.8, 1], [23.5, 43.4, 1], [23.7, 16.3, 1], [23.7, 71.2, 3], [24.0, 37.8, 1], [24.1, 26.0, 1], [43.3, 79.0, 4], [69.0, 102.4, 1], [70.6, 102.6, 2], [82.1, 105.3, 2], [84.0, 106.0, 1], [111.6, 55.8, 1], [122.2, 56.8, 1], [311.2, 436.2, 4], [564.2, 794.4, 4]], "BEB_cross_section_Å²": {"10 eV": 0.132, "12 eV": 2.04, "15 eV": 5.06, "20 eV": 8.75, "30 eV": 13.8, "50 eV": 17.4, "70 eV": 17.8, "100 eV": 17.1, "200 eV": 13.5, "500 eV": 8.02, "1000 eV": 4.92}, "its_peak": {"eV": 66, "Å²": 17.8}, "BEB_rate_coefficient_for_Maxwellian_electrons_m³_per_s": {"kT = 2 eV": {"value": 8.9e-16, "with_the_methods'_highest_and_lowest_ionisation_energies": [8.9e-16, 9.1e-16]}, "kT = 3 eV": {"value": 6.3e-15, "with_the_methods'_highest_and_lowest_ionisation_energies": [6.3e-15, 6.3e-15]}, "kT = 5 eV": {"value": 3.4e-14, "with_the_methods'_highest_and_lowest_ionisation_energies": [3.4e-14, 3.4e-14]}, "kT = 10 eV": {"value": 1.5e-13, "with_the_methods'_highest_and_lowest_ionisation_energies": [1.5e-13, 1.5e-13]}}, "on_G₀W₀'s_levels": {"G₀W₀_levels_[binding_eV,kinetic_eV,electrons,make-up]": [[9.2, 145.7, 1, "81% Fe 3d"], [9.3, 35.5, 1, "88% I 5p"], [9.4, 24.0, 3, "94% I 5p"], [9.5, 15.1, 1, "95% I 5p"], [9.5, 18.9, 2, "90% I 5p"], [9.5, 25.1, 1, "93% I 5p"], [10.3, 21.3, 1, "91% I 5p"], [10.4, 17.6, 1, "92% I 5p"], [10.5, 31.4, 1, "77% I 5p"], [11.1, 37.0, 1, "70% I 5p"], [12.0, 154.7, 1, "64% Fe 3d"], [12.0, 180.5, 1, "94% Fe 3d"], [13.4, 182.7, 2, "94% Fe 3d"], [13.6, 152.5, 1, "75% Fe 3d"], [16.0, 49.3, 1, "44% C 2s, 31% C 2p"], [16.5, 81.4, 1, "30% Fe 3d, 28% C 2s"], [16.9, 44.2, 1, "31% C 2p, 30% C 2s"], [17.2, 58.4, 1, "27% C 2p, 24% C 2s"], [17.9, 55.7, 8, "68% O 2p, 28% C 2p"], [20.5, 11.6, 3, "94% I 5s"], [20.8, 12.5, 1, "85% I 5s"], [20.8, 71.1, 4, "56% O 2p, 20% O 2s"], [37.1, 80.2, 4, "57% O 2s"], [62.8, 102.7, 3, "100% Fe 3p", "DFT's"], [67.8, 104.6, 2, "100% Fe 3p", "DFT's"], [69.1, 105.1, 1, "100% Fe 3p", "DFT's"], [98.4, 55.7, 1, "98% Fe 3s", "DFT's"], [103.4, 56.5, 1, "98% Fe 3s", "DFT's"], [284.5, 435.4, 4, "99% C 1s", "DFT's"], [527.2, 793.7, 4, "100% O 1s", "DFT's"]], "BEB_cross_section_Å²": {"10 eV": 0.435, "12 eV": 2.42, "15 eV": 5.36, "20 eV": 9.32, "30 eV": 15.1, "50 eV": 19.2, "70 eV": 19.8, "100 eV": 19.1, "200 eV": 15.2, "500 eV": 9.09, "1000 eV": 5.58}, "its_peak": {"eV": 69, "Å²": 19.8}, "BEB_rate_coefficient_for_Maxwellian_electrons_m³_per_s": {"kT = 2 eV": 1e-15, "kT = 3 eV": 7e-15, "kT = 5 eV": 3.7e-14, "kT = 10 eV": 1.6e-13}, "agreement": "Its first level, at 9.25 eV, is 3% above ωB97M-V's vertical ionisation energy without its spin–orbit shift. Its peak is 11% above that on Hartree–Fock's levels, and its rate at kT = 3 eV is 12% above theirs."}, "in_ωB97M-V": {"dipole_moment_D": 3.72, "mean_polarisability_Å³": 19.9}, "atoms_in_ωB97X-D3(BJ)_Å": "Fe 0.000 0.000 0.000; I 0.487 -2.331 0.749; I -0.071 1.371 -2.085; C 1.238 1.171 1.269; O 1.978 1.757 1.873; C -1.894 0.374 0.886; O -2.936 0.500 1.281", "notes_on_the_results": {"doubts": ["ωB97M-V is 0.46 eV from CCSD(T) for the vertical ionisation energy, so the main value is unsure.", "The methods disagree on the spin of FeI2(CO)2: the triplet is lower in r²SCAN-D4, by up to 0.05 eV. The relaxed FeI2(CO)2 is taken as the quintet in every method."]}, "run_times": ["ωB97X-D3(BJ) relaxations of a neutral species, with its vibrations, and its single points in four functionals and with spin–orbit coupling, and its ions at that structure, its Hartree–Fock orbitals and its dipole in small fields, in PySCF (7 atoms): 3,146 s on 8 vCPUs (AMD EPYC).", "ωB97X-D3(BJ) single points of a neutral and its cation, with the neutral's Hartree–Fock orbitals and G0W0 levels, in PySCF (7 atoms): 292 s on 8 vCPUs (Intel Xeon)."]}